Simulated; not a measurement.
{"formula": "Bi6SiTe10", "space_group": "R-3m", "property": "Bader charges", "method": {"name": "r²SCAN+rVV10, with Bader's analysis of the density", "program": "our DFT code", "known_error": "In our tests on over 100 crystals, our DFT code's and VASP's mean charges of an element differed by 0.01 e in the median, and by about 0.3 e at most, in perchlorates, where our DFT code's match a calculation with all the electrons."}, "notes": ["Sites are numbered by element in the order of the structure's list, and are given only where an element's atoms differ by 0.05 e or more.", "A Bader charge is not an oxidation state: in a salt it's usually smaller, and in an alloy it also counts how the atoms share the space.", "Our own script averages the atoms' charges, and gives any maximum of the density on a bond between two like atoms of a non-metal or metalloid to those atoms.", "The values leave out spin–orbit coupling.", "The remaining notes are on the crystal's structure and ground state.", "Without spin–orbit coupling, the gap in r²SCAN+rVV10 of a compound of Pb, Bi or Po can be far wider than the real one, as it is in PbTe and Bi₂Te₃.", "With spin–orbit coupling a gap in r²SCAN+rVV10 is usually too narrow, so it needn't be nearer the real one than the gap without."], "values": {"mean_charges_e": {"Bi": 0.76, "Si": 0.47, "Te": -0.5}, "charges_of_unlike_sites_e": {"Te1": -0.42, "Te2": -0.67, "Te3": -0.43, "Te4": -0.55, "Te5": -0.43}, "mean_basin_volumes_Å3": {"Bi": 27.2, "Si": 19.5, "Te": 39.0}}, "structure": {"cell": {"a": 4.353, "c": 104.715}, "sites": [["Bi", "6c", 0, 0, 0.2368], ["Bi", "6c", 0, 0, 0.2984], ["Bi", "6c", 0, 0, 0.4692], ["Si", "3a", 0, 0, 0], ["Te", "6c", 0, 0, 0.0515], ["Te", "6c", 0, 0, 0.1162], ["Te", "6c", 0, 0, 0.181], ["Te", "6c", 0, 0, 0.3482], ["Te", "6c", 0, 0, 0.4133]], "relaxed_in": "r²SCAN+rVV10", "starting_structure": "a guess, made by putting other elements into another crystal's structure, and relaxing or resizing it with learned potentials"}, "ground_state": {"method": "r²SCAN+rVV10", "program": "our DFT code", "energy_above_hull_meV_per_atom": 53, "magnetic_order": "none"}, "run_times": {"this_property": ["Our DFT code, r²SCAN+rVV10 single point with Bader charges (17 atoms, 100 k-points): 19 s on 16 vCPUs (AMD EPYC)."]}}